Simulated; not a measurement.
{"formula": "Ti3Nb3Sb2", "space_group": "Pmm2", "property": "Mössbauer parameters", "of": {"nucleus": "121Sb"}, "method": {"name": "r²SCAN", "program": "dft", "known_error": "In our tests its isomer shifts missed 16 measured ones by 0.5 mm/s on average, and its quadrupole couplings missed 83 measured ones of various elements, three of them Sb's, by 10% in the median."}, "notes": ["The parameters are for atoms at rest. Velocities are for the γ ray of 37.13 keV. The coupling is eQVzz, for the ground level's tabulated quadrupole moment Q of −543 mb (Stone, IAEA, INDC(NDS)-0833, 2021). A site's number counts its element's sites in the structure's order.", "The hyperfine field rests on the calculated magnetic order, leaves out its orbital and dipolar parts, and isn't given as a value. At Sb in Pd₂MnSb it was 15% too large (Phys. Rev. C 13, OSTI 7362589).", "The isomer shift is against InSb, from the density at the nucleus by a straight line that is fitted to the measured shifts of 16 sites. In our tests that line put InSb itself at +0.47 mm/s, and not at zero. How well it ranks similar crystals hasn't been tested.", "Spin–orbit coupling is left out, which can move the gradients at and beside Sb. In our tests it moved some heavy elements' by next to nothing, and Bi's in Bi₂Se₃ by over half.", "The gradients are those of the magnetic state, whose order, uneven filling of the orbitals or slight distortion can give a site a gradient or an asymmetry that the structure's symmetry forbids."], "caution": "Some of these results are doubtful; see the notes after them.", "values": {"sites": {"Sb1": {"isomer_shift_mm_per_s": 3.15, "quadrupole_coupling_mm_per_s": -0.15, "Vzz_1e21_V_per_m2": 0.33, "asymmetry": 0.19, "Vzz_axis": "along a", "contact_hyperfine_field_T": null}, "Sb2": {"isomer_shift_mm_per_s": 3.13, "quadrupole_coupling_mm_per_s": 0.46, "Vzz_1e21_V_per_m2": -1.04, "asymmetry": 0.62, "Vzz_axis": "along c", "contact_hyperfine_field_T": null}}, "mean_isomer_shift_mm_per_s": 3.14}, "structure": {"cell": {"a": 5.27, "b": 5.251, "c": 5.218}, "sites": [["Ti", "1a", 0, 0, 0], ["Ti", "2f", 0.2514, 0.5, 0.256], ["Nb", "1a", 0, 0, 0.4973], ["Nb", "2h", 0.5, 0.2552, 0.744], ["Sb", "1b", 0, 0.5, 0.7562], ["Sb", "1c", 0.5, 0, 0.2435]], "relaxed_in": "r²SCAN", "starting_structure": "a calculated one from the Open Quantum Materials Database"}, "ground_state": {"method": "r²SCAN", "program": "dft", "energy_above_hull_meV_per_atom": 23, "magnetic_order": "antiferromagnetic"}, "notes_on_the_results": {"notes": ["At Sb1, a coarser mesh of k-points changes the quadrupole coupling by 0.02 mm/s.", "At Sb1 the calculation gives a contact hyperfine field of zero.", "At Sb2 the calculation gives a contact hyperfine field of zero.", "By Löwdin's projections, Sb1's valence shell holds 1.41 s and 3.68 p electrons, of which the p orbital along the axis of Vzz holds 1.20 electrons, and the two across it 1.24 each on average; Sb2's valence shell holds 1.41 s and 3.69 p electrons, of which the p orbital along the axis of Vzz holds 1.22 electrons, and the two across it 1.24 each on average. These counts move charge from anions to cations, so they compare only between sites with like neighbours, and to about 0.03 electron. In our tests an imbalance of under 0.2 electron followed the gradient poorly. In a few test crystals an s electron was worth about −19 mm/s of shift, and a p electron +1.", "The remaining notes are on the crystal's structure and ground state.", "Another structure of this formula, one from OQMD in space group R32, lies 19 meV per atom below the crystal.", "Only some starts reach its moments, and DFT often gives such a metal moments that the real one lacks, so this one's may not be real."]}, "run_times": {"this_property": ["r²SCAN single point with electric field gradients, 2 runs (16 atoms, spin-polarised): 45 s (300 k-points) and 1.8 min (700 k-points) on 16 vCPUs (AMD EPYC).", "r²SCAN single point (16 atoms, 320 k-points, spin-polarised): 1.7 min on 16 vCPUs (Intel Xeon).", "Together these used 68 vCPU-minutes."]}}